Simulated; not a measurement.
{"formula": "InCl", "space_group": "Cmcm", "property": "electronic permittivity and Born charges", "method": {"name": "HSE06 perturbation theory, with the ions held, on the structure from r²SCAN+rVV10", "program": "dft", "known_error": "In our tests of HSE06 on 19 crystals without moments, the electronic permittivity was typically 2% from the measured one, and at worst 35% too low."}, "notes": ["The indices and the reflectance, at normal incidence, hold well below the gap and above the vibrations, and the polarisability is by Clausius and Mossotti's relation. A single permittivity is a mean over directions, and the single index and the reflectance follow from the mean electronic permittivity. The principal indices are listed lowest first, and the birefringence is their spread.", "Tensors have x along a and y in the plane of a and b, and a Born tensor is that of the atom at its site's listed position, with a row for each direction of the field.", "The structure's stability wasn't tested in HSE06.", "The remaining notes are on the crystal's structure and ground state.", "The gap of a halide in r²SCAN+rVV10 is typically 25 to 35% too narrow, by our tests."], "caution": "Some of these results are doubtful; see the notes after them.", "structure": {"cell": {"a": 4.187, "b": 12.122, "c": 4.434}, "sites": [["In", "4c", 0, 0.1075, 0.25], ["Cl", "4c", 0, 0.3395, 0.25]], "relaxed_in": "r²SCAN+rVV10", "starting_structure": "a calculated one from the Materials Project"}, "values": {"electronic_permittivity": 6.09, "refractive_index": 2.47, "principal_refractive_indices": [2.27, 2.53, 2.593], "birefringence": 0.323, "reflectance_below_the_gap": 0.179, "electronic_polarisability_Å3_per_formula_unit": 8.45, "electronic_permittivity_tensor": [[5.15, 0, 0], [0, 6.4, 0], [0, 0, 6.73]], "born_charges_e": [{"site": "In", "mean": 2.27, "tensor": [[1.95, 0, 0], [0, 2.52, 0], [0, 0, 2.34]]}, {"site": "Cl", "mean": -2.27, "tensor": [[-1.95, 0, 0], [0, -2.52, 0], [0, 0, -2.34]]}]}, "ground_state": {"method": "r²SCAN+rVV10", "program": "dft", "energy_above_hull_meV_per_atom": 7, "magnetic_order": "none"}, "notes_on_the_results": {"notes": ["Light that passes straight through the layers has indices of 2.270 and 2.593, which differ by 0.323.", "Where the gap without exact exchange is narrow or closed, as it is here, HSE06's electronic permittivity can be far off.", "The remaining notes are on the crystal's structure and ground state.", "The crystal's relaxation began in space group Cmc2_1 with 4 atoms in the primitive cell, and ended within 0.03 Å of the higher symmetry of space group Cmcm."]}, "run_times": {"this_property": ["HSE06 single point (4 atoms, 72 k-points): 9 s on 16 vCPUs (AMD EPYC).", "HSE06 DFPT permittivity and Born charges with their ground state (4 atoms, 72 k-points, 1,120-point k-mesh for the field's response in a reduced basis, 2,800-point k-mesh for the sum of the electric susceptibility, 3×3×3 k-mesh for the exact exchange in that response): 10 min on 32 vCPUs (AMD EPYC).", "Together these used 5.6 vCPU-hours."]}}